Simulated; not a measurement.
{"formula": "AgAlS2", "space_group": "P3m1", "property": "Seebeck coefficient against doping and temperature", "of": {"carriers": "holes"}, "method": {"name": "Boltzmann equation at a constant relaxation time, on r²SCAN's bands with spin–orbit coupling", "program": "The DFT code and BoltzTraP2 26.3.1"}, "notes": ["BoltzTraP2 interpolated the bands from 503 k-points that symmetry leaves distinct, and misses further points near the edges by about 1 meV.", "Each mass is that of one parabolic band with as many holes and the same conductivity or Seebeck coefficient.", "The values without an axis are for grains of all orientations side by side.", "While one sign of carrier conducts, the coefficient depends on how the relaxation time changes with energy, and not on its length. The second set of values has scattering in proportion to the density of states, which in doped crystals missed measurements by more, nearly always falling short, and sometimes had the wrong sign.", "Doping only moves the Fermi level in the static crystal's bands, which is crude at 10²¹ per cm³. Phonon drag and polarons are left out, and whether the crystal can be so doped or so heated isn't calculated.", "The remaining notes are on the crystal's structure and ground state.", "The measured crystal that matches it was made under high pressure, and may be only metastable at normal pressure.", "A real form can lie above another if it is made at high pressure or temperature. DFT can also misrank two forms, as r²SCAN puts rutile above anatase, and hcp Co above bcc.", "r²SCAN puts Cu's and Ag's filled d levels too high, so such a compound's gap is typically 0.6 to 1.1 eV too narrow, and can close."], "caution": "Some of these results are doubtful; see the notes after them.", "values": {"net_doping_per_cm3": [1e+18, 1e+19, 1e+20, 1e+21], "seebeck_coefficient_microvolt_per_K": {"300 K": [657, 460, 267, 107], "600 K": [758, 560, 363, 180], "900 K": [817, 618, 421, 231]}, "seebeck_coefficient_with_scattering_by_density_of_states_microvolt_per_K": {"300 K": [574, 377, 192, 70], "600 K": [693, 495, 300, 132], "900 K": [757, 559, 362, 179]}, "seebeck_coefficient_by_axis_microvolt_per_K": {"a": {"300 K": [643, 445, 252, 89], "600 K": [738, 540, 343, 162], "900 K": [801, 602, 405, 219]}, "c": {"300 K": [694, 496, 304, 136], "600 K": [791, 593, 395, 204], "900 K": [838, 640, 442, 247]}}, "conductivity_over_relaxation_time_1e18_per_ohm_m_s": {"300 K": [0.029, 0.29, 2.8, 23], "600 K": [0.024, 0.23, 2.3, 21], "900 K": [0.021, 0.21, 2.1, 20]}, "conductivity_over_relaxation_time_by_axis_1e18_per_ohm_m_s": {"a": {"300 K": [0.031, 0.31, 3.0, 22], "600 K": [0.022, 0.22, 2.2, 19], "900 K": [0.018, 0.18, 1.8, 17]}, "c": {"300 K": [0.024, 0.24, 2.4, 26], "600 K": [0.026, 0.26, 2.6, 27], "900 K": [0.027, 0.27, 2.7, 27]}}, "fermi_level_below_the_valence_band_top_eV": {"300 K": [-0.13, -0.07, -0.01, 0.09], "600 K": [-0.32, -0.21, -0.08, 0.06], "900 K": [-0.54, -0.36, -0.18, 0.01]}, "conductivity_mass_in_electron_masses": {"300 K": [0.97, 0.98, 1.0, 1.2], "600 K": [1.2, 1.2, 1.2, 1.3], "900 K": [1.3, 1.3, 1.3, 1.4]}, "seebeck_mass_in_electron_masses": {"300 K": [3.6, 3.6, 3.6, 3.9], "600 K": [3.9, 3.9, 3.9, 4.0], "900 K": [4.1, 4.1, 4.1, 4.2]}, "highest_power_factor_over_relaxation_time_1e10_W_per_m_K2_s": {"300 K": 28, "600 K": 69, "900 K": 110}, "doping_at_that_power_factor_per_cm3": {"300 K": 5e+20, "600 K": 1e+21, "900 K": 1e+21}, "seebeck_coefficient_at_that_power_factor_microvolt_per_K": {"300 K": 144, "600 K": 180, "900 K": 231}, "gap_of_these_bands_eV": 2.31}, "structure": {"cell": {"a": 3.517, "c": 6.852}, "sites": [["Ag", "1a", 0, 0, 0], ["Al", "1b", "1/3", "2/3", 0.4652], ["S", "1a", 0, 0, 0.6462], ["S", "1c", "2/3", "1/3", 0.2614]], "relaxed_in": "r²SCAN", "starting_structure": "a measured one from the Crystallography Open Database"}, "ground_state": {"method": "r²SCAN", "program": "dft", "energy_above_hull_meV_per_atom": 74, "magnetic_order": "none"}, "notes_on_the_results": {"notes": ["The bands have a gap of 2.31 eV, against a gap of 2.32 eV without spin–orbit coupling.", "Within 0.3 eV of their top, the valence bands have maxima at a point near k = (0, 0.14, 0.07) (6 valleys, with one spin), at a point near k = (0, 0.14, 0.08) (6 valleys, with one spin, 0.02 eV lower), at a point near k = (0.17, 0.17, 0) (6 valleys, with one spin, 0.06 eV lower), at Γ (one valley, 0.12 eV lower) and further off at other points. Here k is in the reciprocal axes of the conventional cell. Valleys with a barrier of under 15 meV between them count as one. Where the coupling parts the spins, a valley that is named for a point may lie beside it.", "The highest power factor is sought among the dopings of 10¹⁷ to 10²¹ per cm³ that give the coefficient the carriers' own sign, and leave the Fermi level within 0.5 eV of the gap. At 600 and 900 K it is still rising at one of those limits.", "The remaining notes are on the crystal's structure and ground state.", "The crystal lies 74 meV per atom above another structure of this formula, a measured one (COD 1509153) in space group I-42d."], "on_the_method": {"known_error": "In our only tests with gaps over 1 eV in r²SCAN, on three oxides and TiCoSb, whose gaps reach 2.2 eV, it fell short of all 14 measured coefficients, typically by a third."}}, "run_times": {"this_property": ["r²SCAN+SOC single point with band energies, 2 runs (4 atoms, 196 k-points): 11 s (bands at 12 k-points) and 19 s (bands at 69 k-points) on 4 vCPUs (AMD EPYC).", "r²SCAN+SOC single point with band energies, 2 runs (4 atoms, 196 k-points): 10 s (bands at 244 k-points) and 13 s (bands at 214 k-points) on 16 vCPUs (AMD EPYC).", "BoltzTraP2, band interpolation and Boltzmann transport (4 atoms, 12 bands, 503 irreducible k-points): 46 s on 4 vCPUs (AMD EPYC).", "BoltzTraP2, band interpolation and search for valleys (4 atoms, 12 bands, 503 irreducible k-points): 41 s on 4 vCPUs (AMD EPYC).", "Together these used 14 vCPU-minutes."]}}